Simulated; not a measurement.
{"formula": "MgSe", "space_group": "P6_3mc", "property": "spontaneous polarisation and its reversal", "method": {"name": "r²SCAN+rVV10, by the Berry phase along a path from a relaxed non-polar structure, at 0 K", "program": "The DFT code, with our own scripts for that structure, the path, the branch and the barrier", "known_error": "In our tests on 22 ferroelectric phases, the polarisation at 0 K was typically 28% from the one measured at finite temperature and usually too high, by half or more in all five with barriers under 5 meV per atom. At worst it was 6.6 times the measured one in SrBi₂Ta₂O₉ and 3.5 times in Sn₂P₂S₆, or 1.9 and 2.3 times other published values, which we took up only after seeing those misses. No measurement tests the barrier or the field."}, "notes": ["The polarisation is the change from the reference, a non-polar structure halfway to the reversed crystal, on the one branch that the Berry phase follows over 6 points of a path from there to the crystal, which are interpolated and not relaxed. It is the charge that this route carries, and one that moves other atoms, or turns whole molecules, can give another size or the opposite sign.", "The reference was relaxed with its symmetry held, and is given with its own axes, origin and order of sites.", "The shifts of the crystal's sites run from the reference to the crystal, and are measured from the mean of the Se atoms.", "The ideal field comes from the path's steepest slope of the energy against the polarisation, with the whole crystal turning over at once. Real crystals switch at far lower fields, by moving the walls between domains, if they don't break down first.", "The remaining notes are on the crystal's structure and ground state.", "A real form can lie above another if it is made at high pressure or temperature. DFT can also misrank two forms, as r²SCAN puts rutile above anatase, and hcp Co above bcc.", "The gap in r²SCAN+rVV10 is typically 20 to 30% too narrow, by our tests."], "caution": "Some of these results are doubtful; see the notes after them.", "structure": {"cell": {"a": 4.208, "c": 6.791}, "sites": [["Mg", "2b", "1/3", "2/3", 0], ["Se", "2b", "1/3", "2/3", 0.3787]], "relaxed_in": "r²SCAN+rVV10", "starting_structure": "a calculated one from the Materials Project"}, "values": {"spontaneous_polarisation_μC_per_cm2": 50.6, "switching_barrier_upper_bound_meV_per_atom": 47.7, "polar_well_depth_upper_bound_meV_per_atom": 40.4, "ideal_switching_field_upper_bound_MV_per_cm": 20.1, "its_components_along_the_axes_μC_per_cm2": {"c": 50.6}, "quanta_between_branches_μC_per_cm2": {"c": 104}, "shifts_along_the_polarisation_Å": {"Mg": 0.82, "Se": 0.0}, "reference_band_gap_eV": 2.66, "reference_energy_above_the_crystal_meV_per_atom": 40.4, "reference_structure": {"space_group": "P6_3/mmc", "cell": {"a": 4.489, "c": 5.579}, "sites": [["Mg", "2c", "1/3", "2/3", 0.25], ["Se", "2d", "1/3", "2/3", 0.75]]}}, "ground_state": {"method": "r²SCAN+rVV10", "program": "dft", "energy_above_hull_meV_per_atom": 19, "magnetic_order": "none"}, "notes_on_the_results": {"notes": ["The path has a hump, 61% of the way from the crystal to the reference. It may be far smaller or absent on a better path, and another route could be easier. Without the hump, the barrier would be the reference's own height.", "The path has a gap at every point that was calculated.", "The remaining notes are on the crystal's structure and ground state.", "The crystal lies 19 meV per atom above another structure of this formula, a measured one (COD 9008673) in space group Fm-3m."]}, "run_times": {"this_property": ["r²SCAN+rVV10 relaxation, 2 runs (4 atoms): 20 s (100 k-points, 3 steps) and 30 s (144 k-points, 9 steps) on 4 vCPUs.", "r²SCAN+rVV10 single point (4 atoms, 567 k-points): 6 s on 4 vCPUs (AMD EPYC).", "r²SCAN+rVV10 single point with band energies, 2 runs (4 atoms, 100 k-points): 3 s (bands at 3 k-points) and 8 s (bands at 72 k-points) on 4 vCPUs (AMD EPYC).", "r²SCAN+rVV10 single point with Berry-phase polarisation, 6 runs (4 atoms, 180 k-points): 5 to 10 s each on 4 vCPUs (AMD EPYC), summing to 45 s.", "Together these used 7.5 vCPU-minutes."]}}